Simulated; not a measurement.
{"formula": "ZrTaNi2", "space_group": "Amm2", "property": "Bader charges", "method": {"name": "r²SCAN, with Bader's analysis of the density", "program": "our DFT code", "known_error": "In our tests on over 100 crystals, our DFT code's and VASP's mean charges of an element differed by 0.01 e in the median, and by about 0.3 e at most, in perchlorates, where our DFT code's match a calculation with all the electrons."}, "notes": ["A Bader charge is not an oxidation state: in a salt it's usually smaller, and in an alloy it also counts how the atoms share the space.", "Our own script averages the atoms' charges, and gives any maximum of the density on a bond between two like atoms of a non-metal or metalloid to those atoms.", "Electrons between the atoms, as in an electride, count as an atom's unless the density has a maximum there.", "The values leave out spin–orbit coupling."], "structure": {"cell": {"a": 3.978, "b": 3.179, "c": 9.732}, "sites": [["Zr", "2a", 0, 0, 0], ["Ta", "2b", 0.5, 0, 0.2825], ["Ni", "2a", 0, 0, 0.7283], ["Ni", "2b", 0.5, 0, 0.5673]], "relaxed_in": "r²SCAN", "starting_structure": "a calculated one from the Alexandria database"}, "values": {"mean_charges_e": {"Zr": 1.54, "Ta": 1.0, "Ni": -1.27}, "mean_basin_volumes_Å3": {"Zr": 13.5, "Ta": 16.1, "Ni": 16.0}}, "ground_state": {"method": "r²SCAN", "program": "our DFT code", "energy_above_hull_meV_per_atom": 89, "magnetic_order": "none"}, "notes_on_the_results": {"notes": ["The remaining notes are on the crystal's structure and ground state.", "The crystal's relaxation began in space group Pm with 4 atoms in the primitive cell, and ended within 0.03 Å of the higher symmetry of space group Amm2."]}, "run_times": {"this_property": ["Our DFT code, r²SCAN single point with Bader charges (4 atoms, 3,528 k-points): 25 s on 16 vCPUs (AMD EPYC)."]}}